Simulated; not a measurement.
{"formula": "Cs3IO5", "space_group": "Cmcm", "property": "quasiparticle band gap", "method": {"name": "G₀W₀ from r²SCAN, without phonons or spin–orbit coupling, but for the values that name the coupling", "program": "dft", "known_error": "In our tests on 25 oxides such as SnO₂, CaO and LaAlO₃, G₀W₀ from r²SCAN missed 12 measured band gaps by 0.4 eV on average, either way, and lay 0.3 above 13 edges of absorption."}, "notes": ["For the gap with spin–orbit coupling, each band edge is moved as the coupling moves it in r²SCAN.", "Excitons absorb light below this gap: by some tens of meV in a covalent semiconductor, by up to several tenths of an eV in an oxide, and by 1 to 4 eV where molecular ions or separate groups, such as NO₂⁻ or VO₄³⁻, hold them.", "The DFT code gives the quasiparticle levels, and our own scripts extrapolate them in plane waves and k-points and interpolate them onto a denser mesh of k-points.", "Coordinates of k are in the reciprocal axes of the conventional cell."], "caution": "Some of these results are doubtful; see the notes after them.", "structure": {"cell": {"a": 9.696, "b": 8.817, "c": 9.321}, "sites": [["Cs", "4c", 0, 0.2008, 0.25], ["Cs", "8e", 0.2711, 0, 0], ["I", "4c", 0, 0.7415, 0.25], ["O", "4c", 0, 0.5339, 0.25], ["O", "8f", 0, 0.1685, 0.5722], ["O", "8g", 0.1921, 0.7481, 0.25]], "relaxed_in": "r²SCAN", "starting_structure": "a calculated one from the Materials Cloud three-dimensional crystals database, as copied in the data set Massive Atomic Diversity"}, "values": {"band_gap_eV": 5.06, "gap_type": "direct, or nearly so", "valence_top_at": "Γ", "conduction_bottom_at": "Γ", "least_direct_gap_eV": 5.06, "numerical_error_eV": 0.06, "quasiparticle_weight_at_valence_top": 0.76, "quasiparticle_weight_at_conduction_bottom": 0.82, "gap_between_the_same_states_in_r²SCAN_eV": 2.8, "gap_between_the_same_states_with_bare_exchange_eV": 12.7, "band_gap_with_spin_orbit_eV": 5.07, "least_direct_gap_with_spin_orbit_eV": 5.07}, "ground_state": {"method": "r²SCAN", "program": "dft", "energy_above_hull_meV_per_atom": 0, "band_gap_eV": 2.8, "band_gap_with_spin_orbit_eV": 2.81, "magnetic_order": "none"}, "notes_on_the_results": {"notes": ["Other k-points, in another valley or along a flat band, lie so near an edge in energy that whether the gap is direct is too close to tell. Taken at face value, the valence band is 0.02 eV lower at the zone-boundary point k = (0.5, 0.5, 0) than at Γ.", "On 16 k-points, with the screening and the empty bands cut off at 100 eV, G₀W₀'s gap is an unconverged 4.93 eV. Extrapolating the mesh, from 8 and 16 points, changes that by −0.01 eV. Extrapolating the basis, by runs with harder PAW files and cutoffs of up to 260 eV on a coarser mesh, and by a remainder that is fitted to higher cutoffs in small cells, changes it by +0.13 eV. The numerical error is about ±0.06 eV, mostly from the basis.", "Spin–orbit coupling changes r²SCAN's gap by under 0.02 eV."]}, "run_times": {"this_property": ["G₀W₀@r²SCAN quasiparticle energies with their ground state, 3 runs (18 atoms): from 31 s (2 k-points, 979 bands, 100 eV screening cutoff) to 2.0 min (2 k-points, 1,047 bands, 105 eV screening cutoff) on 4 vCPUs (Intel Xeon), summing to 4.0 min.", "G₀W₀@r²SCAN quasiparticle energies with their ground state, 2 runs (18 atoms): 40 s (16 k-points, 979 bands, 100 eV screening cutoff) and 52 s (2 k-points, 1,992 bands, 165 eV screening cutoff) on 16 vCPUs (Intel Xeon).", "G₀W₀@r²SCAN quasiparticle energies with their ground state (18 atoms, 2 k-points, 3,867 bands, 260 eV screening cutoff): 71 s on 60 vCPUs (Intel Xeon).", "r²SCAN single point with band energies (18 atoms, 32 k-points, bands at 4 k-points): 21 s on 4 vCPUs (Intel Xeon).", "r²SCAN+SOC single point with band energies (18 atoms, 32 k-points, with a search for the band edges over many further k-points): 27 s on 16 vCPUs (Intel Xeon).", "Together these used 2.0 vCPU-hours."]}}